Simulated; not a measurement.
{"formula": "Mo3Al4Ge2", "space_group": "C2", "property": "orbital make-up of the electronic states", "method": {"name": "r²SCAN, with Löwdin's projections of the states", "program": "our DFT code", "known_error": "In our tests on 61 crystals, our DFT code and VASP agreed within 0.05 eV on a centre and 1 point on a share nine times in ten, but another choice of orbitals often changes a share by 10 to 60% of itself, and typically moves a centre by 0.1 eV, or by 0.3 for an early metal's d and 0.7 for a metal's p."}, "notes": ["Our DFT code projects the states on free atoms' orbitals, made orthogonal by Löwdin's method, and our own script averages over energy, so counts and shares are approximate.", "A shell's centre is the mean energy of the middle 80% of its filled states, over all its element's atoms, and its marks are the means around their 10% and 90% points. Its count includes its share of the bonds, so a formally empty shell has one too.", "Energies are from the Fermi level, and states are counted down to −17 eV. A shell may have gaps between its marks, so its centre is a mean and needn't be a level. Weight in a distant band can pull a mark far out, and the centre too.", "Densities of states are of both spins, and are converged to about 5%, except beside narrow peaks and in dips. Those at the Fermi level are averaged over about 0.1 eV, so beside a steep edge they take in its tail.", "The rest of the states lies in shells that aren't named, such as most elements' outer s, or in no orbital, as between the atoms. Most metals' empty p shells aren't projected on, so their neighbours' counts and shares take in part of that weight."], "values": {"filled_shells": {"Mo 4d": {"electrons_per_atom": 5.5, "centre_eV": -2.11, "lower_mark_eV": -5.3, "upper_mark_eV": -0.6}, "Al 3p": {"electrons_per_atom": 2.0, "centre_eV": -3.63, "lower_mark_eV": -9.1, "upper_mark_eV": -0.9}, "Ge 4s": {"electrons_per_atom": 1.2, "centre_eV": -8.83, "lower_mark_eV": -11.1, "upper_mark_eV": -3.1}, "Ge 4p": {"electrons_per_atom": 2.7, "centre_eV": -3.76, "lower_mark_eV": -7.2, "upper_mark_eV": -1.1}}, "states_at_the_fermi_level_per_eV_per_atom": 0.33, "mean_states_per_eV_per_atom_in_ranges_from_the_fermi_level": {"−1.5 to 0 eV": 0.72, "−0.3 to 0 eV": 0.35, "0 to 0.3 eV": 0.39, "0 to 1.5 eV": 0.3}, "shares_at_the_fermi_level_percent": {"Mo 4d": 80, "Al 3p": 11, "Ge 4p": 4, "Ge 4s": 1, "the rest": 4}, "states_at_the_fermi_level_per_eV_per_atom_of_its_element": {"Mo 4d": 0.79, "Al 3p": 0.083, "Ge 4s": 0.015, "Ge 4p": 0.056}}, "structure": {"cell": {"a": 4.83, "b": 8.362, "c": 6.693, "beta": 89.88}, "sites": [["Mo", "2a", 0, 0, 0], ["Mo", "4c", 0.2328, 0.2329, 0.3406], ["Al", "2a", 0, 0.3339, 0], ["Al", "2a", 0, 0.6689, 0], ["Al", "4c", 0.239, 0.9027, 0.3319], ["Ge", "4c", 0.2358, 0.5664, 0.3287]], "relaxed_in": "r²SCAN", "starting_structure": "a calculated one, made by putting other elements into a structure from the Materials Project or the Crystallography Open Database and relaxing it with the learned potential PET-OMat"}, "ground_state": {"method": "r²SCAN", "program": "our DFT code", "energy_above_hull_meV_per_atom": 45, "magnetic_order": "none"}, "notes_on_the_results": {"notes": ["Within 1.5 eV of the Fermi level the density of states, per eV and atom and averaged over about 0.1 eV, is highest (1.19) at −1.40 eV. It stays above half of that from −2.38 to −0.53 eV, which reaches beyond those 1.5 eV. Unaveraged, it is under 0.002, as in a gap or a very light band, from about +1.38 to +1.63 eV."]}, "run_times": {"this_property": ["Our DFT code, r²SCAN single point with density of states (9 atoms, 486 k-points, 2,560-point k-mesh for the density of states): 52 s on 16 vCPUs (AMD EPYC)."]}}